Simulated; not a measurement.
{"formula": "Ti8PtCu3", "space_group": "P4/mmm", "property": "relaxed structure and formation energy", "method": {"name": "r²SCAN", "program": "dft", "known_error": "On alloys and other crystals with few anions or none in our tests, it missed measured formation enthalpies by 0.05 eV per atom and volumes by 1.5% on average. Its competing phases and elements may have used any of our builds. Put on one zero, their energies agreed within 0.13 meV per atom in nine of ten, but about one magnetic run in fifty ended in another state."}, "notes": ["A learned potential took the relaxation's first steps, and DFT finished it. No distortion of lower symmetry was looked for, except any that an order of spins or orbitals brings, so the crystal may be unstable against one.", "The values with spin–orbit coupling rest on a further run, with no atom moved. All the others leave it out.", "The hull is built from a list of measured and predicted phases of these elements, in the same method. Most of those were relaxed by a learned potential and then loosely by DFT, which in a few left the potential's cell as it was.", "In our tests the cohesive energies of 22 transition metals missed by 0.4 eV per atom on average, and a compound carries its elements' errors in proportion.", "The states at the Fermi level are averaged over about 0.1 eV.", "A label such as Ti1 counts that element's sites, in the structure's order.", "The formation energy is relative to ω-Ti (lower in r²SCAN than its usual form), fcc Pt and fcc Cu.", "Our list of phases has no other structure of this formula, so none was compared."], "structure": {"cell": {"a": 2.922, "c": 21.641}, "sites": [["Ti", "2g", 0, 0, 0.1734], ["Ti", "2g", 0, 0, 0.3328], ["Ti", "2h", 0.5, 0.5, 0.0853], ["Ti", "2h", 0.5, 0.5, 0.4204], ["Pt", "1a", 0, 0, 0], ["Cu", "1b", 0, 0, 0.5], ["Cu", "2h", 0.5, 0.5, 0.2524]], "relaxed_in": "r²SCAN", "before_relaxation": {"source": "a guess, made by putting other elements into another crystal's structure, and relaxing or resizing it with learned potentials", "space_group": "P4/mmm", "cell": {"a": 2.97, "c": 21.037}, "sites": [["Ti", "2g", 0, 0, 0.1742], ["Ti", "2g", 0, 0, 0.3323], ["Ti", "2h", 0.5, 0.5, 0.0846], ["Ti", "2h", 0.5, 0.5, 0.4209], ["Pt", "1a", 0, 0, 0], ["Cu", "1b", 0, 0, 0.5], ["Cu", "2h", 0.5, 0.5, 0.2531]]}}, "values": {"formation_energy_eV_per_atom": -0.261, "energy_above_hull_meV_per_atom": 52, "cohesive_energy_eV_per_atom": 4.83, "band_gap_eV": 0.0, "states_at_fermi_level_per_eV_per_atom": 0.42, "unenhanced_sommerfeld_coefficient_mJ_per_K2_per_mol_of_atoms": 0.99, "density_g_per_cm3": 6.91, "volume_Å3_per_atom": 15.4, "magnetic_order": "none", "formation_energy_with_spin_orbit_eV_per_atom": -0.259, "band_gap_with_spin_orbit_eV": 0.0, "states_at_fermi_level_with_spin_orbit_per_eV_per_atom": 0.43, "dimensions_of_bonding": 3, "is_polar": false, "nearest_neighbours_Å": {"Ti–Cu": 2.68, "Ti–Pt": 2.77}, "neighbours": {"Ti1, Ti2 and Ti4": "4 Cu at 2.68 to 2.70 Å and 9 Ti (8 at 2.80 to 2.92 and 1 at 3.44 to 3.45 Å)", "Ti3": "4 Pt at 2.77 Å and 8 Ti (4 at 2.81 and 4 at 2.92 Å) [cuboctahedron]", "Pt": "8 Ti at 2.77 Å and 4 Pt at 2.92 Å [cuboctahedron]", "Cu1 and Cu2": "8 Ti at 2.68 to 2.70 Å and 4 Cu at 2.92 Å [cuboctahedron]"}, "lowest_mixture_of_other_formulas": [{"formula": "Ti2Cu", "space_group": "I4/mmm", "share_of_atoms": 0.5, "formation_energy_eV_per_atom": -0.117, "structure_is_from": "the Materials Project"}, {"formula": "Ti3Pt", "space_group": "Pm-3n", "share_of_atoms": 0.333, "formation_energy_eV_per_atom": -0.694, "structure_is_from": "the Materials Project"}, {"formula": "TiCu", "space_group": "P4/nmm", "share_of_atoms": 0.167, "formation_energy_eV_per_atom": -0.143, "structure_is_from": "the Materials Project"}], "energy_above_that_mixture_meV_per_atom": 52}, "notes_on_the_results": {"notes": ["The relaxed crystal is itself among the listed phases, one built by analogy with a form of Ti₈NiCu₃.", "No lower state came from starting with parallel or opposed spins."]}, "run_times": {"relaxation_and_ground_state": ["The learned potential PET-MAD, first guess at the structure, which DFT may not use (12 atoms): 9 s on 4 vCPUs (Intel Xeon).", "r²SCAN single point, 10 runs (12 atoms): from 12 s (162 k-points, light settings) to 52 s (162 k-points, spin-polarised, light settings) on 4 vCPUs (Intel Xeon), summing to 5.7 min.", "r²SCAN single point, 3 runs (24 atoms, spin-polarised, light settings): from 17 s to 43 s (both of those: 98 k-points) on 16 vCPUs, summing to 82 s.", "r²SCAN relaxation, 3 runs (12 atoms): from 9 s (576 k-points, 5 steps) to 30 s (196 k-points, 9 steps) on 16 vCPUs, summing to 51 s.", "r²SCAN single point with band energies (12 atoms, 242 k-points, bands at 147 k-points): 13 s on 16 vCPUs (Intel Xeon).", "r²SCAN single point with density of states (12 atoms, 98 k-points, 784-point k-mesh for the density of states): 38 s on 4 vCPUs (Intel Xeon).", "r²SCAN+SOC single point with density of states (12 atoms, 98 k-points, 784-point k-mesh for the density of states): 68 s on 16 vCPUs (Intel Xeon).", "Together these used 83 vCPU-minutes."]}}